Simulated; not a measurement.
{"formula": "Sr2CuZn7", "space_group": "P-4m2", "property": "optical response and colour of a metal", "method": {"name": "r²SCAN", "program": "dft", "known_error": "In our tests on 21 metals, its reflectance near 633 nm missed the measured one by 4 percentage points in the median, but by 19 to 28 in copper, TiN and AuAl₂, and in an earlier test by 38 in VN."}, "notes": ["The spectrum is that of independent particles, without local fields or spin–orbit coupling. The free electrons' damping isn't calculated, but taken as 0.1 eV. The transitions between bands are smeared by 0.1 eV, and their lifetimes, which would smooth peaks and dips, are left out.", "A reflectance is a flat surface's at normal incidence, and the colour is that of its mirror reflection in daylight. They and ε are means over polarisations. The film is free-standing and has that mean ε, and the sunlight is AM1.5G. The sphere is far smaller than the wavelength, and a value for a range is a mean over photon energy.", "The lowest plasmon is taken as the first energy at which ε₁ rises through zero with an ε₂ under 2, or under 5 if that zero is sharp. The strongest peak of energy loss can lie far higher. Over 8 eV ε₁ often grazes zero, so the plasmon can be many eV wide, and another zero could have counted. Its energy hasn't been tested against measurement."], "values": {"unscreened_plasma_energy_of_free_electrons_eV": 5.48, "least_unscreened_plasma_energy_over_polarisations_eV": 4.8, "polarisation_of_plasmon_and_onset": "across c", "lowest_plasmon_eV": 10.72, "interband_onset_eV": null, "reflectance_percent": {"450 nm": 68, "550 nm": 71, "633 nm": 73, "650 nm": 75}, "permittivity_at_633_nm": {"ε1": -15, "ε2": 13}, "interband_ε2": {"0.5 eV": 59, "0.75 eV": 42, "1 eV": 34, "1.25 eV": 33, "1.5 eV": 27, "2 eV": 13, "3 eV": 6.0, "5 eV": 4.3}, "plasmonic_quality_−ε1/ε2_at_633_nm": 1.1, "colour_CIELAB": {"L*": 88, "a*": 0, "b*": 3, "C*": 3}, "sunlight_absorbed_by_an_opaque_piece_percent": 26, "daylight_through_a_10_nm_film_percent": 30, "width_of_hyperbolic_range_eV": 0.0, "absorption_of_a_small_sphere_in_water_um2_per_um3": {"400 to 700 nm": 23, "700 to 1350 nm": 3.5}, "mean_interband_ε2_from_800_to_2500_nm": 37}, "structure": {"cell": {"a": 4.378, "c": 10.299}, "sites": [["Sr", "2g", 0, 0.5, 0.2456], ["Cu", "1a", 0, 0, 0], ["Zn", "1b", 0.5, 0.5, 0], ["Zn", "1c", 0.5, 0.5, 0.5], ["Zn", "1d", 0, 0, 0.5], ["Zn", "2g", 0, 0.5, 0.6299], ["Zn", "2g", 0, 0.5, 0.8826]], "relaxed_in": "r²SCAN", "starting_structure": "a calculated one from the Alexandria database"}, "ground_state": {"method": "r²SCAN", "program": "dft", "energy_above_hull_meV_per_atom": 37, "magnetic_order": "none"}, "notes_on_the_results": {"notes": ["The free electrons' plasma energy is 5.48 eV (5.8 across c and 4.8 along c). The plasmon is given for light polarised across c, where the crystal conducts best. With the transitions between bands, the lowest plasmon lies at 10.72 eV, where that polarisation's ε₁ rises through zero and ε₂, with the free electrons' part, is 0.61.", "Up to 8 eV, the mean ε₂ of the transitions between bands has a local peak of 6.0 at 4.1 eV. For light polarised across c, the ε₂ of the transitions between bands is already over 1 at 0.3 eV, the lowest energy that is looked at, so no onset is given. A clear window, in which it stays under 1 just above the plasmon, is looked for only where the plasmon lies under 5 eV.", "The absorption of a small sphere of it in water has no strong, clear peak between 0.5 and 5 eV, but rises to 124 μm² per μm³ by 5 eV. The sphere's plasmon needs ε₁ near −3.5 and a small ε₂."]}, "run_times": {"this_property": ["r²SCAN single point with independent-particle optics (10 atoms, 294 k-points, 147-point k-mesh for the optics, 133 bands, k·p interpolation between the k-points): 85 s on 4 vCPUs (AMD EPYC)."]}}